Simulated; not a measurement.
{"formula": "PdBiSb", "space_group": "P2_13", "property": "relaxed structure and formation energy", "method": {"name": "r²SCAN", "program": "dft", "known_error": "On compounds other than oxides and halides in our tests, it missed measured formation enthalpies by 0.06 eV per atom and volumes by 1.6% on average. Its competing phases and elements may have used any of our builds. Put on one zero, their energies agreed within 0.13 meV per atom in nine of ten, but about one magnetic run in fifty ended in another state."}, "notes": ["A learned potential took the relaxation's first steps, and DFT finished it. No distortion of lower symmetry was looked for, except any that an order of spins or orbitals brings, so the crystal may be unstable against one.", "The values with spin–orbit coupling rest on a further run, with no atom moved. All the others leave it out. In our tests on four compounds of Pb, formation energies lay 0.12 eV per atom below measured enthalpies on average without the coupling, and 0.03 below with it.", "The hull is built from a list of measured and predicted phases of these elements, in the same method. Most of those were relaxed by a learned potential and then loosely by DFT, which in a few left the potential's cell as it was.", "In our tests the cohesive energies of 22 transition metals missed by 0.4 eV per atom on average, and a compound carries its elements' errors in proportion.", "Without spin–orbit coupling, which lowers free atoms of Tl, Pb, Bi and Po, the cohesive energy is too high.", "The states at the Fermi level are averaged over about 0.1 eV.", "The formation energy is relative to fcc Pd (ferromagnetic in r²SCAN, unlike the real metal; the moments lower that metal by about 10 meV per Pd atom), rhombohedral Bi and rhombohedral Sb."], "caution": "Some of these results are doubtful; see the notes after them.", "values": {"formation_energy_eV_per_atom": -0.261, "energy_above_hull_meV_per_atom": 25, "cohesive_energy_eV_per_atom": 3.24, "band_gap_eV": 0.0, "states_at_fermi_level_per_eV_per_atom": 0.35, "unenhanced_sommerfeld_coefficient_mJ_per_K2_per_mol_of_atoms": 0.82, "density_g_per_cm3": 9.86, "volume_Å3_per_atom": 24.54, "magnetic_order": "none", "formation_energy_with_spin_orbit_eV_per_atom": -0.236, "band_gap_with_spin_orbit_eV": 0.0, "states_at_fermi_level_with_spin_orbit_per_eV_per_atom": 0.34, "dimensions_of_bonding": 3, "is_polar": false, "nearest_neighbours_Å": {"Pd–Sb": 2.7, "Pd–Bi": 2.8}, "neighbours": {"Pd": "3 Sb at 2.70 Å and 3 Bi at 2.80 Å", "Bi": "3 Pd at 2.80 Å and 1 Sb at 2.96 Å", "Sb": "3 Pd at 2.70 Å and 1 Bi at 2.96 Å"}, "lowest_mixture_of_other_formulas": [{"formula": "PdSb", "space_group": "P6_3/mmc", "share_of_atoms": 0.667, "formation_energy_eV_per_atom": -0.429, "structure_is_from": "the Materials Project"}, {"formula": "Bi", "share_of_atoms": 0.333}], "energy_above_that_mixture_meV_per_atom": 25}, "structure": {"cell": {"a": 6.653}, "sites": [["Pd", "4a", 0.2589, 0.2589, 0.2589], ["Bi", "4a", 0.6205, 0.6205, 0.6205], ["Sb", "4a", 0.8771, 0.8771, 0.8771]], "relaxed_in": "r²SCAN", "before_relaxation": {"source": "a calculated one from the Open Quantum Materials Database", "space_group": "P2_13", "cell": {"a": 6.674}, "sites": [["Pd", "4a", 0.2598, 0.2598, 0.2598], ["Bi", "4a", 0.6185, 0.6185, 0.6185], ["Sb", "4a", 0.8777, 0.8777, 0.8777]]}}, "notes_on_the_results": {"notes": ["Learned potentials relaxed some other structures of this formula and put them higher, and DFT didn't calculate them, so one may still be lower. The nearest is in space group F-43m, and is estimated to lie about 35 meV per atom higher.", "The relaxed crystal is itself among the listed phases, one built by analogy with a form of PtBiSb.", "No lower state came from starting with parallel spins."]}, "run_times": {"relaxation_and_ground_state": ["The learned potential PET-MAD, first guess at the structure, which DFT may not use (12 atoms): 10 s on 4 vCPUs (AMD EPYC).", "r²SCAN single point, 5 runs (12 atoms): from 14 s (108 k-points, light settings) to 45 s (432 k-points) on 4 vCPUs (Intel Xeon), summing to 2.1 min.", "r²SCAN relaxation (12 atoms, 128 k-points, 4 steps): 18 s on 16 vCPUs (Intel Xeon).", "r²SCAN single point with band energies (12 atoms, 250 k-points, bands at 58 k-points): 18 s on 16 vCPUs (Intel Xeon).", "r²SCAN single point with density of states (12 atoms, 54 k-points, 432-point k-mesh for the density of states): 34 s on 4 vCPUs (Intel Xeon).", "r²SCAN+SOC single point with density of states (12 atoms, 54 k-points, 432-point k-mesh for the density of states): 54 s on 16 vCPUs (Intel Xeon).", "Together these used 35 vCPU-minutes."]}}